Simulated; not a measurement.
{"formula": "ThAgPO", "space_group": "P4/nmm", "property": "Seebeck coefficient against doping and temperature", "of": {"carriers": "holes"}, "method": {"name": "Boltzmann equation at a constant relaxation time, on r²SCAN's bands with spin–orbit coupling", "program": "The DFT code and BoltzTraP2 26.3.1", "known_error": "In our tests on six undoped semimetals at 300 K, it had the wrong sign in four, and missed the measured coefficients by 9 to 177 μV/K. In later tests with the DFT code on ScAs and WSi₂, whose bands overlap by over 1 eV, it had the right signs, and missed their small coefficients by up to 7 μV/K. In our tests on 18 doped crystals with gaps under 1 eV in r²SCAN, it missed 76 measured coefficients by 24 μV/K in the median, and nine in ten by under 100. Our checks add no k-points between the lines that a note describes, so a value can occasionally be off by several times what they show, above all where many bands cross near an edge, as in a supercell."}, "notes": ["The undoped values hang on the gap, and the coefficient above all on the assumption that electrons and holes have the same relaxation time.", "Each mass is that of one parabolic band with as many holes and the same conductivity or Seebeck coefficient. Those are of the holes alone, and count the undoped crystal's own among them.", "The values without an axis are for grains of all orientations side by side.", "While one sign of carrier conducts, the coefficient depends on how the relaxation time changes with energy, and not on its length. The second set of values has scattering in proportion to the density of states, which in doped crystals missed measurements by more, nearly always falling short, and sometimes had the wrong sign.", "Doping only moves the Fermi level in the static crystal's bands, which is crude at 10²¹ per cm³. Phonon drag and polarons are left out, and whether the crystal can be so doped or so heated isn't calculated.", "The remaining notes are on the crystal's structure and ground state.", "r²SCAN puts Cu's and Ag's filled d levels too high, so such a compound's gap is typically 0.6 to 1.1 eV too narrow, and can close."], "caution": "Some of these results are doubtful; see the notes after them.", "structure": {"origin_choice": 2, "cell": {"a": 3.973, "c": 8.843}, "sites": [["Th", "2c", 0.25, 0.25, 0.3467], ["Ag", "2a", 0.75, 0.25, 0], ["P", "2c", 0.25, 0.25, 0.7989], ["O", "2b", 0.75, 0.25, 0.5]], "relaxed_in": "r²SCAN", "starting_structure": "a calculated one from the Materials Project"}, "values": {"net_doping_per_cm3": [1e+18, 1e+19, 1e+20, 1e+21], "seebeck_coefficient_microvolt_per_K": {"300 K": [158, 142, 64, null], "600 K": [4, 155, 121, null], "900 K": [2, 76, 161, null]}, "seebeck_coefficient_with_scattering_by_density_of_states_microvolt_per_K": {"300 K": [110, 85, 11, null], "600 K": [-28, 67, 36, null], "900 K": [-39, -5, 54, null]}, "seebeck_coefficient_by_axis_microvolt_per_K": {"a": {"300 K": [148, 140, 65, null], "600 K": [-10, 148, 124, null], "900 K": [-10, 66, 165, null]}, "c": {"300 K": [226, 151, 59, null], "600 K": [104, 194, 107, null], "900 K": [99, 149, 140, null]}}, "conductivity_over_relaxation_time_1e18_per_ohm_m_s": {"300 K": [0.17, 1.0, 7.5, null], "600 K": [0.83, 1.2, 7.3, null], "900 K": [2.0, 2.1, 7.0, null]}, "conductivity_over_relaxation_time_by_axis_1e18_per_ohm_m_s": {"a": {"300 K": [0.22, 1.3, 9.4, null], "600 K": [1.1, 1.5, 9.2, null], "900 K": [2.7, 2.7, 9.0, null]}, "c": {"300 K": [0.069, 0.47, 3.7, null], "600 K": [0.3, 0.51, 3.4, null], "900 K": [0.68, 0.79, 3.0, null]}}, "undoped_seebeck_coefficient_microvolt_per_K": {"300 K": -35, "600 K": -23, "900 K": -7}, "undoped_seebeck_coefficient_with_scattering_by_density_of_states_microvolt_per_K": {"300 K": -40, "600 K": -43, "900 K": -43}, "undoped_seebeck_coefficient_by_axis_microvolt_per_K": {"a": {"300 K": -50, "600 K": -36, "900 K": -19}, "c": {"300 K": 84, "600 K": 80, "900 K": 92}}, "undoped_conductivity_over_relaxation_time_1e18_per_ohm_m_s": {"300 K": 0.14, "600 K": 0.84, "900 K": 2.0}, "undoped_conductivity_over_relaxation_time_by_axis_1e18_per_ohm_m_s": {"a": {"300 K": 0.19, "600 K": 1.1, "900 K": 2.7}, "c": {"300 K": 0.045, "600 K": 0.29, "900 K": 0.67}}, "undoped_carriers_of_each_sign_per_cm3": {"300 K": 5.5e+17, "600 K": 4e+18, "900 K": 1.2e+19}, "fermi_level_below_the_valence_band_top_eV": {"300 K": [-0.02, 0.05, 0.22, null], "600 K": [-0.04, 0.01, 0.2, null], "900 K": [-0.05, -0.02, 0.16, null]}, "conductivity_mass_in_electron_masses": {"300 K": [0.25, 0.28, 0.38, null], "600 K": [0.31, 0.32, 0.39, null], "900 K": [0.36, 0.37, 0.41, null]}, "seebeck_mass_in_electron_masses": {"300 K": [0.25, 0.27, 0.47, null], "600 K": [0.32, 0.34, 0.49, null], "900 K": [0.42, 0.43, 0.53, null]}, "highest_power_factor_over_relaxation_time_1e10_W_per_m_K2_s": {"300 K": 3.7, "600 K": 12, "900 K": 23}, "doping_at_that_power_factor_per_cm3": {"300 K": 2e+20, "600 K": 2e+20, "900 K": 3e+20}, "seebeck_coefficient_at_that_power_factor_microvolt_per_K": {"300 K": 51, "600 K": 89, "900 K": 113}, "with_a_coefficient_of_at_least_100_microvolt_per_K": {"highest_power_factor_over_relaxation_time_1e10_W_per_m_K2_s": {"300 K": 2.1, "600 K": 12}, "doping_at_that_power_factor_per_cm3": {"300 K": 2e+19, "600 K": 2e+20}, "seebeck_coefficient_at_that_power_factor_microvolt_per_K": {"300 K": 101, "600 K": 100}}, "gap_of_these_bands_eV": 0.09}, "ground_state": {"method": "r²SCAN", "program": "dft", "energy_above_hull_meV_per_atom": 0, "magnetic_order": "none"}, "notes_on_the_results": {"notes": ["The undoped crystal's own electrons and holes change the coefficient by 10 μV/K or more up to 10¹⁸ per cm³ at 300 K, up to 10¹⁹ at 600 K and up to 10¹⁹ at 900 K, and the second set's often at heavier doping and lower temperature too. Those values hang on the gap, and on giving electrons and holes the same relaxation time. r²SCAN usually makes a gap too narrow. HSE06 gives these bands a gap of 0.30 eV.", "The bands have a gap of 0.09 eV, against a gap of 0.17 eV without spin–orbit coupling. A narrow gap or an overlap can change much with the method, and these results with it. r²SCAN puts empty f bands too low and filled ones too high, so these results would be unreliable if the narrow f bands of Th lay near a band edge, which this calculation doesn't tell.", "Within 0.3 eV of their top, the valence bands have maxima at Γ (one valley) and at Γ (one valley, 0.21 eV lower).", "The sums count the calculated bands' states within 1.2 eV of the band edges, with BoltzTraP2's limit on the Fermi function's argument (fd._FD_XMAX) set to 60. For the second set, our script finds the mean squared velocity at each energy in bins of 0.005 meV, on up to eight randomly shifted k-meshes.", "BoltzTraP2 interpolated the bands from 174 k-points that symmetry leaves distinct, and misses further points near the edges by about 1 meV. The crystal's lattice planes lie up to 8.8 Å apart, so each k-point near a band edge was put on a line of 12 across the zone, at right angles to those planes. As a check, the sums were repeated with lines of half as many, and with a Fourier series that is smoother from one line to the next, and on a coarser mesh of the interpolated bands, each time with other random shifts. That changes the given tables of Seebeck coefficients and conductivities by 1% or less, with a coefficient's size taken as at least 86 μV/K and at most 500.", "A null Seebeck coefficient at one doping is where the Fermi level would lie over 0.5 eV beyond the gap, which wasn't calculated.", "The highest power factor is sought among the dopings of 10¹⁷ to 10²¹ per cm³ that give the coefficient the carriers' own sign, and leave the Fermi level within 0.5 eV of the gap. At 300 and 600 K its coefficient is under 100 μV/K in size, so the carriers' own conduction of heat would leave a poor thermoelectric."]}, "run_times": {"this_property": ["r²SCAN+SOC single point with band energies, 3 runs (8 atoms, 128 k-points): from 11 s (bands at 43 k-points) to 13 s (bands at 40 k-points) on 16 vCPUs (AMD EPYC), summing to 36 s.", "r²SCAN+SOC single point with band energies (8 atoms, 128 k-points, bands at 11 k-points): 20 s on 4 vCPUs (AMD EPYC).", "r²SCAN+SOC single point with band energies (8 atoms, 128 k-points, bands at 63 k-points): 33 s on 4 vCPUs (Intel Xeon).", "BoltzTraP2, band interpolation and Boltzmann transport, 4 runs (8 atoms, 4 bands): from 10 s to 21 s (both of those: 174 irreducible k-points) on 4 vCPUs (AMD EPYC), summing to 54 s.", "BoltzTraP2, band interpolation and search for valleys (8 atoms, 4 bands, 117 irreducible k-points): 8 s on 4 vCPUs (AMD EPYC).", "Together these used 17 vCPU-minutes."]}}